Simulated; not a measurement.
{"formula": "Cu4Zn5Al", "space_group": "C2/m", "property": "electric field gradients and quadrupole couplings", "method": {"name": "r²SCAN", "program": "dft", "known_error": "In our tests on 74 crystals, 83 quadrupole couplings of various elements lay typically 10% from the measured ones, and within 25% four times in five, though small ones can be far off."}, "notes": ["The gradients are for atoms at rest. Vzz is the tensor's principal value of largest size. A coupling is the size of eQVzz/h, for the isotope's tabulated quadrupole moment Q (Stone, IAEA, INDC(NDS)-0833, 2021). A site's number counts its element's sites in the structure's order."], "caution": "Some of these results are doubtful; see the notes after them.", "structure": {"cell": {"a": 12.728, "b": 3.943, "c": 6.234, "beta": 119.06}, "sites": [["Cu", "4i", 0.1764, 0, 0.4286], ["Cu", "4i", 0.4773, 0, 0.727], ["Zn", "2a", 0, 0, 0], ["Zn", "4i", 0.3261, 0, 0.2781], ["Zn", "4i", 0.3271, 0, 0.8759], ["Al", "2c", 0, 0, 0.5]], "relaxed_in": "r²SCAN", "starting_structure": "a calculated one from the Alexandria database"}, "values": {"sites": {"Cu1": {"Vzz_1e21_V_per_m2": -1.54, "asymmetry": 0.47, "Vzz_axis": "along b", "isotope": "63Cu", "quadrupole_coupling_size_MHz": 8.21, "highest_NQR_line_MHz": 4.26}, "Cu2": {"Vzz_1e21_V_per_m2": 1.8, "asymmetry": 0.17, "Vzz_axis": "along c", "isotope": "63Cu", "quadrupole_coupling_size_MHz": 9.55, "highest_NQR_line_MHz": 4.8}, "Zn1": {"Vzz_1e21_V_per_m2": 7.22, "asymmetry": 0.13, "isotope": "67Zn", "quadrupole_coupling_size_MHz": 21.3, "highest_NQR_line_MHz": 6.36}, "Zn2": {"Vzz_1e21_V_per_m2": -4.03, "asymmetry": 0.14, "isotope": "67Zn", "quadrupole_coupling_size_MHz": 11.9, "highest_NQR_line_MHz": 3.55}, "Zn3": {"Vzz_1e21_V_per_m2": -4.07, "asymmetry": 0.24, "isotope": "67Zn", "quadrupole_coupling_size_MHz": 12.0, "highest_NQR_line_MHz": 3.56}, "Al": {"Vzz_1e21_V_per_m2": 3.76, "asymmetry": 0.16, "isotope": "27Al", "quadrupole_coupling_size_MHz": 13.3, "highest_NQR_line_MHz": 3.98}}}, "ground_state": {"method": "r²SCAN", "program": "dft", "energy_above_hull_meV_per_atom": 70, "magnetic_order": "none"}, "notes_on_the_results": {"notes": ["By Löwdin's projections, Cu1's d orbitals hold 9.79 electrons, and dxy + dx²−y² − (dxz + dyz)/2 − dz² is −0.02, with z along the axis of Vzz; Cu2's d orbitals hold 9.79 electrons, and dxy + dx²−y² − (dxz + dyz)/2 − dz² is 0.00, with z along the axis of Vzz. These counts move charge from anions to cations, so they compare only between sites with like neighbours, and to about 0.03 electron. A positive imbalance makes Vzz more positive, but uneven p orbitals, which aren't counted, often outweigh it.", "At Zn1, Zn2, Zn3 and Al, a coarser mesh of k-points may change the gradient by up to a quarter, or by 0.04 × 10²¹ V/m² where it is small."]}, "run_times": {"this_property": ["r²SCAN single point with electric field gradients, 2 runs (10 atoms): 30 s (1,536 k-points) and 53 s (3,000 k-points) on 16 vCPUs (AMD EPYC).", "r²SCAN single point (10 atoms, 648 k-points): 20 s on 16 vCPUs (AMD EPYC).", "Together these used 27 vCPU-minutes."]}}